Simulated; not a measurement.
{"formula": "BaSrIrO4", "space_group": "I4mm", "property": "magnetic ordering temperature, exchange couplings and magnons", "method": {"name": "r²SCAN linear response, with a classical Monte Carlo", "program": "The DFT code and UppASD 6.0.2"}, "notes": ["These values belong to the calculated collinear order, which may well not be the real one, and another order would have others.", "The spins are turned slightly, with all the electrons free to relax, and the energy is mapped on E = −Σ J e·e over pairs of unit vectors, so a positive J favours parallel spins.", "The model leaves out anisotropy, which can hold a collinear order against a small gain.", "The Curie–Weiss temperature is much rougher than an ordering temperature, and can have the wrong sign where couplings compete.", "A coupling's neighbours are the number of such pairs that an atom of its first site has, on average.", "An element's sites are numbered as they come in the structure.", "The values leave out spin–orbit coupling.", "The remaining notes are on the crystal's structure and ground state.", "Without a U, r²SCAN can turn an insulating oxide or halide with moments into a metal.", "The magnetic orders were compared without spin–orbit coupling, which is strong on Ir, and can change which is lowest.", "r²SCAN can give a metal moments that are too large, or that the real one lacks, and can choose the wrong order."], "caution": "Some of these results are doubtful; see the notes after them.", "values": {"curie_temperature_K": null, "mean_field_temperature_K": null, "curie_weiss_temperature_K": 357, "model_keeps_the_order": false, "magnon_bandwidth_meV": null, "mean_spins_with_what_they_induce_μB": {"Ir": 0.95}, "chief_couplings": [{"pair": "Ir–Ir", "distance_Å": 3.96, "neighbours": 4, "J_meV": 41.2}, {"pair": "Ir–Ir", "distance_Å": 5.6, "neighbours": 4, "J_meV": -22.1}, {"pair": "Ir–Ir", "distance_Å": 7.09, "neighbours": 8, "J_meV": 0.05}, {"pair": "Ir–Ir", "distance_Å": 7.92, "neighbours": 4, "J_meV": 4.3}, {"pair": "Ir–Ir", "distance_Å": 8.85, "neighbours": 8, "J_meV": -1.2}, {"pair": "Ir–Ir", "distance_Å": 11.2, "neighbours": 4, "J_meV": 2.7}]}, "structure": {"cell": {"a": 3.958, "c": 13.037}, "sites": [["Ba", "2a", 0, 0, 0], ["Sr", "2a", 0, 0, 0.2919], ["Ir", "2a", 0, 0, 0.6477], ["O", "2a", 0, 0, 0.4871], ["O", "2a", 0, 0, 0.8048], ["O", "4b", 0, 0.5, 0.1576]], "relaxed_in": "r²SCAN", "starting_structure": "a calculated one from the Alexandria database"}, "ground_state": {"method": "r²SCAN", "program": "dft", "energy_above_hull_meV_per_atom": 59, "magnetic_order": "ferromagnetic", "kind_of_order_is_decided_in_this_method": false}, "notes_on_the_results": {"notes": ["An oxide or a halide without a gap is often a false metal, whose couplings can be far from the real crystal's.", "In this calculation it is a metal. The moment on O3 (0.15 μB) counts as induced, and not as a spin. Induced moments are by Hirshfeld's partitioning.", "All of one atom's couplings add up to: Ir +92.4 meV. The model fades them out between 12 and 24 Å, and each sum is of the faded ones, though the chief couplings are given whole.", "Cooled in UppASD, the model ends in a spiral or canted state, 5.0 meV per spin below this order. That gain is 9.8% of the cooled state's energy. In that state the Ir–Ir pairs at 3.96 Å that are parallel in this order have a mean cosine of 0.00, and the Ir–Ir pairs at 5.60 Å that are parallel in this order have a mean cosine of −1.00.", "In a classical Monte Carlo (UppASD) the cooled state orders at 133 K, against 396 K in mean field. Since that state isn't the collinear order that was calculated, neither of its temperatures is given as a value. Couplings from small turns may not hold so far from the calculated order, so they suggest only that turning some spins would lower it. In one direction its order has next to no stiffness, since its layers or chains are hardly coupled or since couplings cancel, and a lone layer or chain of such spins never quite orders. So the Monte Carlo's figure is only an estimate: the temperature at which the order spreads across the finite sample that was simulated, or across one of its layers. Whether and where the real crystal orders would depend on its anisotropy and on quantum fluctuations, which are left out.", "The response is on a k-mesh of 1,125 points, with a smearing of 0.1 eV.", "A metal's distant couplings converge slowly. In our test on 142 metals of up to 16 atoms, by the force theorem, a k-mesh 1.5 times as fine, with the couplings faded out by 36 Å, changed the mean-field temperature by a median 1%. It changed those stiffnesses and magnon speeds that we would give as values by a median 3%, and one in ten by over 14%, and it reversed the order's stability against small turns in 9 of the metals.", "The remaining notes are on the crystal's structure and ground state.", "The gap with spin–orbit coupling isn't given, since it didn't pass our checks.", "The magnetic order is undecided, since the lowest states are too close to rank with confidence."]}, "run_times": {"this_property": ["r²SCAN single point (7 atoms, 147 k-points, spin-polarised, light settings): 8 s on 4 vCPUs (Intel Xeon).", "r²SCAN single point with exchange couplings (7 atoms, 1,125 k-points, spin-polarised): 14 min on 4 vCPUs (Intel Xeon).", "UppASD, classical Heisenberg Monte Carlo temperature scan with the model's ground state (1 spin and 281 couplings per cell, supercells of some thousands of spins): 7.8 min on 2 vCPUs (AMD EPYC).", "Together these used 73 vCPU-minutes."]}}